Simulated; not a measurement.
{"formula": "K3YF6", "space_group": "P2_1/c", "property": "the electronic and static permittivities, Born charges and optical vibrations at Γ", "method": {"name": "the dielectric response, starting from the crystal as relaxed in revPBE+D3", "program": "our DFT code", "run_in": "revPBE+D3", "as_run": ["Our DFT code calculated the response to a field and the vibrations at Γ by perturbation theory in revPBE+D3, for the relaxed crystal."], "by_quantity": ["birefringence: revPBE+D3, of the electrons alone, at long wavelengths; in size", "refractive index: revPBE+D3, of the electrons alone, at long wavelengths"], "in_general": "Perturbation theory gives the electronic permittivity and, except in most magnets, the Born charges. Where it can't take the ground state's functional, another stands in. Harmonic vibrations give the ions' part. Against measurements, r²SCAN's electronic permittivity was typically 5% off (HSE06's 2%), at worst 31% high or 66% low, and the top frequency 3%. Across 120 crystals, r²SCAN's static permittivity was typically 4% off below 20, and 21% above. Our DFT code gives the electrons' response and force constants. A repeat uses VASP. Our own scripts take slopes where runs give only forces or Berry phases, impose symmetry and sum rules, find the modes, and apply Gonze and Lee's formulas."}, "notes": ["Our DFT code calculated the response to a field and the vibrations at Γ by perturbation theory in revPBE+D3, for the relaxed crystal."], "structure": {"cell": {"a": 6.403, "b": 6.653, "c": 11.104, "beta": 124.54}, "sites": [["K", "2a", 0, 0, 0], ["K", "4e", 0.2304, 0.0508, 0.7454], ["Y", "2d", 0.5, 0, 0.5], ["F", "4e", 0.1713, 0.1761, 0.45], ["F", "4e", 0.2607, 0.7297, 0.428], ["F", "4e", 0.3927, 0.0592, 0.2773]], "relaxed_in": "revPBE+D3", "starting_structure": "a calculated one from the Materials Project"}, "values": {"electronic_permittivity": 1.95, "static_permittivity": 9.9, "refractive_index": 1.398, "birefringence": 0.007, "lowest_optical_vibration_at_Γ_in_cm⁻¹": 39, "highest_vibration_at_Γ_without_the_longitudinal_shift_in_cm⁻¹": 445, "highest_vibration_at_Γ_with_the_longitudinal_shift_in_cm⁻¹": 445}, "notes_on_the_results": {"notes": ["Electronic permittivity ε∞, with the ions held: 1.96 along b, and from 1.94 to 1.96 in the plane of a and c, with a mean of 1.95. Well below the gap and above the vibrations, the mean gives a refractive index of 1.398, and the birefringence is 0.007.", "Born charges in e, as means over directions: K1 +1.20, K2 +1.16, Y +3.33, F1 −1.14 (principal values −1.65, −0.91 and −0.87), F2 −1.14 (principal values −1.68, −0.90 and −0.86), F3 −1.14 (principal values −1.63, −0.96 and −0.83).", "Static permittivity, with the ions free and the cell held: 7.53 along b, and from 7.07 to 15.2 in the plane of a and c, with a mean of 9.93. Of the 7.98 that the ions add to the mean, 3.01 comes from the vibration at 42 cm⁻¹ (kinetic energy 57% F, 22% Y and 21% K) and 0.73 from that at 97 cm⁻¹ (48% F and 43% K). The lowest vibration that adds 0.1 or more is at 39 cm⁻¹ (51% F, 29% Y and 19% K), and adds 0.36. The polar vibrations' mean frequency, weighted by what each adds and taken over inverse squares, is 59 cm⁻¹.", "Optical vibrations at Γ, without the longitudinal shift, run from 39 to 445 cm⁻¹, and number 57. The lowest one's kinetic energy is 51% F, 29% Y and 19% K, and the highest one's 100% F. With the field that a long polar wave brings, the highest frequency in any direction is 445 cm⁻¹."]}, "run_times": {"this_calculation": ["Our DFT code, revPBE+D3 DFPT Γ-point phonons, permittivity and Born charges with their ground state (20 atoms, 24 k-points, further k-points of its own for the field's response): 21 s on 16 vCPUs (AMD EPYC)."]}}